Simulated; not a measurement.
{"formula": "C13H6O4S5", "space_group": "Cm", "property": "band gap under pressure", "method": {"name": "r²SCAN+rVV10, from cells of slightly less and more volume with the shape and atoms relaxed, at 0 K", "program": "dft", "known_error": "In our tests of r²SCAN on nine mostly stiff crystals without moments, the gap's dE/d ln V was on average 1.0 eV from the measured one and its dE/dP 7 meV per GPa, though a soft crystal's error per GPa can be many times that."}, "notes": ["Its molecules, chains or layers are only weakly bound to one another, so the modulus, and any slope per GPa, is rough.", "The remaining notes are on the crystal's structure and ground state.", "In a crystal of molecules, the gap in r²SCAN+rVV10 was typically 35 to 45% narrower than by G₀W₀ in our tests."], "values": {"gap_slope_with_pressure_meV_per_GPa": -117, "gap_slope_with_log_volume_eV": 1.39, "least_direct_gap_slope_with_log_volume_eV": 1.58, "hydrostatic_bulk_modulus_GPa": 11.9}, "structure": {"cell": {"a": 7.026, "b": 24.541, "c": 4.756, "beta": 118.02}, "sites": [["C", "2a", 0, 0, 0], ["C", "4b", 0.0096, 0.3425, 0.8333], ["C", "4b", 0.1401, 0.373, 0.1187], ["C", "4b", 0.2114, 0.4721, 0.4319], ["C", "4b", 0.2728, 0.1913, 0.3628], ["C", "4b", 0.3258, 0.1447, 0.5588], ["C", "4b", 0.4261, 0.2295, 0.5298], ["H", "4b", 0.1374, 0.1964, 0.129], ["H", "4b", 0.2416, 0.1061, 0.504], ["H", "4b", 0.4485, 0.2712, 0.479], ["O", "4b", 0.072, 0.2903, 0.8159], ["O", "4b", 0.3115, 0.3583, 0.3367], ["S", "2a", 0.1887, 0, 0.3759], ["S", "4b", 0.0092, 0.4363, 0.1177], ["S", "4b", 0.3987, 0.4411, 0.7824]], "relaxed_in": "r²SCAN+rVV10", "starting_structure": "a measured one from the Crystallography Open Database"}, "ground_state": {"method": "r²SCAN+rVV10", "program": "dft", "energy_above_hull_meV_per_atom": 331, "band_gap_eV": 2.13, "magnetic_order": "none"}, "notes_on_the_results": {"notes": ["With 2% less and more volume (steps of 0.02 in ln V), and the shape and atoms relaxed, the pressure changes by +0.26 and −0.22 GPa, which is a bulk modulus of 11.9 GPa. Each 1% of volume changes a by 0.45%, b by 0.10% and c by 0.65%, and the angles too.", "The r²SCAN+rVV10 gap changes by −28 meV when squeezed and by +28 meV when stretched, so dE/d ln V is 1.39 eV and dE/dP is −117.4 meV per GPa.", "The least direct gap changes by −32 meV when squeezed and by +31 meV when stretched, so its dE/d ln V is 1.58 eV and its dE/dP is −133.3 meV per GPa.", "The remaining notes are on the crystal's structure and ground state.", "Its volume ends 6% smaller than in the measured structure from which it began. The calculation leaves out thermal and zero-point expansion."]}, "run_times": {"this_property": ["r²SCAN+rVV10 relaxation in a fixed cell, 9 runs (28 atoms, 120 k-points): from 12 s (1 step) to 52 s (9 steps) on 16 vCPUs (AMD EPYC), summing to 4.8 min.", "r²SCAN+rVV10 single point with band energies, 3 runs (28 atoms, 30 k-points): from 10 s (bands at 37 k-points) to 17 s (bands at 41 k-points) on 16 vCPUs, summing to 39 s.", "Together these used 87 vCPU-minutes."]}}